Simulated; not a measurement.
{"formula": "CoSb(PO4)2", "space_group": "P-1", "property": "Mössbauer parameters", "of": {"nucleus": "121Sb"}, "method": {"name": "r²SCAN", "program": "dft", "known_error": "In our tests its isomer shifts missed 16 measured ones by 0.5 mm/s on average, and its quadrupole couplings missed 83 measured ones of various elements, three of them Sb's, by 10% in the median."}, "notes": ["The parameters are for atoms at rest. Velocities are for the γ ray of 37.13 keV. They are calculated without the U, on the structure and in the magnetic order that r²SCAN+U gave. The coupling is eQVzz, for the ground level's tabulated quadrupole moment Q of −543 mb (Stone, IAEA, INDC(NDS)-0833, 2021). A site's number counts its element's sites in the structure's order.", "The hyperfine field rests on the calculated magnetic order, leaves out its orbital and dipolar parts, and isn't given as a value. At Sb in Pd₂MnSb it was 15% too large (Phys. Rev. C 13, OSTI 7362589).", "The isomer shift is against InSb, from the density at the nucleus by a straight line that is fitted to the measured shifts of 16 sites. In our tests that line put InSb itself at +0.47 mm/s, and not at zero. How well it ranks similar crystals hasn't been tested.", "Spin–orbit coupling is left out, which can move the gradients at and beside Sb. In our tests it moved some heavy elements' by next to nothing, and Bi's in Bi₂Se₃ by over half.", "The gradients are those of the magnetic state, whose order, uneven filling of the orbitals or slight distortion can give a site a gradient or an asymmetry that the structure's symmetry forbids.", "The remaining notes are on the crystal's structure and ground state.", "In our tests on oxides, the gap in r²SCAN with a U missed measured ones by 0.5 eV on average, and was about as often too wide as too narrow.", "r²SCAN+U can choose the wrong magnetic order, or give one to a crystal that really has none."], "caution": "The crystal's structure or ground state is in some doubt; see the notes after the results.", "values": {"sites": {"Sb1": {"isomer_shift_mm_per_s": -8.98, "quadrupole_coupling_mm_per_s": 13.55, "Vzz_1e21_V_per_m2": -30.9, "asymmetry": 0.06, "Vzz_axis": "at 18° to its shortest bond (to O)", "contact_hyperfine_field_T": null}, "Sb2": {"isomer_shift_mm_per_s": 8.4, "quadrupole_coupling_mm_per_s": 3.03, "Vzz_1e21_V_per_m2": -6.91, "asymmetry": 0.18, "Vzz_axis": "at 16° to its shortest bond (to O)", "contact_hyperfine_field_T": null}}, "mean_isomer_shift_mm_per_s": -0.29}, "structure": {"cell": {"a": 4.863, "b": 9.872, "c": 12.564, "alpha": 89.55, "beta": 89.64, "gamma": 82.7}, "sites": [["Co", "2i", 0.1049, 0.2788, 0.1723], ["Co", "2i", 0.154, 0.2944, 0.615], ["Sb", "2i", 0.2778, 0.8239, 0.6055], ["Sb", "2i", 0.4382, 0.7942, 0.1251], ["P", "2i", 0.0964, 0.3953, 0.8689], ["P", "2i", 0.1872, 0.3964, 0.3816], ["P", "2i", 0.2767, 0.9205, 0.3577], ["P", "2i", 0.3546, 0.9102, 0.8888], ["O", "2i", 0.094, 0.5456, 0.8681], ["O", "2i", 0.108, 0.6536, 0.6201], ["O", "2i", 0.131, 0.8296, 0.4364], ["O", "2i", 0.1403, 0.55, 0.3769], ["O", "2i", 0.15, 0.0691, 0.3687], ["O", "2i", 0.1955, 0.8426, 0.8052], ["O", "2i", 0.2004, 0.6436, 0.1265], ["O", "2i", 0.2068, 0.8696, 0.2423], ["O", "2i", 0.2337, 0.8711, 0.0008], ["O", "2i", 0.2748, 0.3182, 0.7744], ["O", "2i", 0.2832, 0.3265, 0.9611], ["O", "2i", 0.2974, 0.0692, 0.8756], ["O", "2i", 0.3371, 0.1257, 0.1131], ["O", "2i", 0.3503, 0.3318, 0.2854], ["O", "2i", 0.3503, 0.3352, 0.4798], ["O", "2i", 0.414, 0.1019, 0.6258]], "relaxed_in": "r²SCAN+U (U = 2.3 eV on Co)", "starting_structure": "a calculated one from the Materials Project"}, "ground_state": {"method": "r²SCAN+U", "program": "dft", "energy_above_hull_meV_per_atom": 60, "magnetic_order": "ferrimagnetic", "kind_of_order_is_decided_in_this_method": false}, "notes_on_the_results": {"notes": ["At Sb1 the calculation gives a contact hyperfine field of size 1.5 T.", "At Sb2 the calculation gives a contact hyperfine field of size 0.2 T.", "By Löwdin's projections, Sb1's valence shell holds 1.84 s and 1.58 p electrons, of which the p orbital along the axis of Vzz holds 0.63 electrons, and the two across it 0.48 each on average; Sb2's valence shell holds 0.97 s and 1.66 p electrons, of which the p orbital along the axis of Vzz holds 0.56 electrons, and the two across it 0.55 each on average. These counts move charge from anions to cations, so they compare only between sites with like neighbours, and to about 0.03 electron. In our tests an imbalance of under 0.2 electron followed the gradient poorly. In a few test crystals an s electron was worth about −19 mm/s of shift, and a p electron +1.", "The remaining notes are on the crystal's structure and ground state.", "The crystal's relaxation began in space group P1 with 48 atoms in the primitive cell, and ended within 0.03 Å of the higher symmetry of space group P-1.", "The electrons with a U may settle in several states, and this is the lowest that a search found in this cell."]}, "run_times": {"this_property": ["r²SCAN single point, 3 runs (48 atoms, spin-polarised): from 73 s (16 k-points) to 8.3 min (64 k-points) on 16 vCPUs, summing to 16 min.", "r²SCAN single point with electric field gradients (48 atoms, 64 k-points, spin-polarised): 5.3 min on 16 vCPUs (Intel Xeon).", "Together these used 5.8 vCPU-hours."]}}